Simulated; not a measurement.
{"formula": "LiAgInF6", "space_group": "P4_2nm", "property": "effective masses", "method": {"name": "r²SCAN without spin–orbit coupling or phonons, as the bare bands' conductivity masses, averaged over each edge's carriers at 300 K", "program": "The DFT code and BoltzTraP2 26.3.1"}, "notes": ["A carrier's mass is the harmonic mean over directions.", "The distance to the next band is the least at one k-point, among the states within 0.1 eV of the edge.", "The masses are averaged over magnetic domains.", "Spin–orbit coupling on its heavy atoms can change the masses markedly.", "Spin–orbit coupling splits a degenerate valence top, and can make the holes' density-of-states mass lighter.", "The moments are held in their order, which a real crystal may have lost at 300 K. Another order, even of nearly the same energy, can halve or double a heavy mass.", "Values are capped at 50 mₑ. A heavier mass is only rough, and the interpolation's noise can make it far too light.", "The remaining notes are on the crystal's structure and ground state.", "r²SCAN can choose the wrong magnetic order, or give one to a crystal that really has none."], "caution": "Some of these results are doubtful; see the notes after them.", "values": {"electron_mass_mₑ": 34, "electron_masses_by_direction_mₑ": {"in the ab plane": 25, "along c": "over 50"}, "electron_density_of_states_mass_mₑ": 15, "effective_density_of_conduction_states_at_300_K_per_cm3": 1.4e+21, "distance_to_the_next_conduction_band_of_its_spin_eV": 0.0, "hole_mass_mₑ": "over 50", "hole_masses_by_direction_mₑ": {"in the ab plane": "over 50", "along c": "over 50"}, "hole_density_of_states_mass_mₑ": 31, "effective_density_of_valence_states_at_300_K_per_cm3": 4.3e+21, "distance_to_the_next_valence_band_of_its_spin_eV": 0.0}, "structure": {"cell": {"a": 4.791, "c": 10.173}, "sites": [["Li", "2a", 0, 0, 0], ["Ag", "2a", 0, 0, 0.3245], ["In", "2a", 0, 0, 0.6529], ["F", "4c", 0.1925, 0.1925, 0.8195], ["F", "4c", 0.1983, 0.1983, 0.1453], ["F", "4c", 0.2082, 0.2082, 0.5026]], "relaxed_in": "r²SCAN", "starting_structure": "a calculated one from the Alexandria database"}, "ground_state": {"method": "r²SCAN", "program": "dft", "energy_above_hull_meV_per_atom": 49, "magnetic_order": "antiferromagnetic"}, "notes_on_the_results": {"notes": ["Electrons: 25.2 mₑ in the ab plane and 130 along c, with a harmonic mean of 34.4. Their density-of-states mass, with all bands and valleys, is 14.9 mₑ. At the edge's own wavevector, the next band of its spin lies 0.03 eV higher. Among the states within 0.1 eV of the edge, that vertical distance falls to zero.", "Holes: 200 mₑ in the ab plane and 73 along c, with a harmonic mean of 130. Their density-of-states mass, with all bands and valleys, is 31.0 mₑ. Two bands of one spin meet at the edge, to within 5 meV.", "The gap of these bands, 0.82 eV, is well under HSE06's, 2.64, so their edges may be other states than the real ones, or have other shapes.", "The magnetic cell is twice as large as the crystal's primitive cell. That folds the bands, so the next band can be the same one, brought from another wavevector.", "The remaining notes are on the crystal's structure and ground state.", "Without a U, the gap in r²SCAN of a compound with moments on an open d shell can be several times too narrow."], "on_the_method": {"known_error": "We have no test on magnets or on bands as narrow as its electrons' and holes', whose masses depend strongly on the functional, and whose real carriers often hop as small polarons."}}, "run_times": {"this_property": ["r²SCAN single point with band energies, 7 runs (36 atoms, 96 k-points, spin-polarised): from 47 s (bands at 1 k-point) to 5.2 min (bands at 160 k-points) on 16 vCPUs (Intel Xeon), summing to 23 min.", "BoltzTraP2, band interpolation and Boltzmann transport (36 atoms, 12 bands, 69 irreducible k-points): 3 s on 4 vCPUs (Intel Xeon).", "Together these used 6.1 vCPU-hours."]}}